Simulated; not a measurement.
{"formula": "ErTiSi", "space_group": "P4/nmm", "property": "surface energy and work function", "of": {"face": "(1 0 1)", "terminations": ["Er, with Er at 0.69 Å beneath it as cut", "Ti, with 2 Si at 0.88 Å beneath it as cut"]}, "method": {"name": "r²SCAN on a slab", "program": "our DFT code", "known_error": "In our r²SCAN tests on four faces of Fe and Ni, work functions were 0.25 to 1.0 eV too low, and Fe's mean surface energy matched measurement; other magnets' are untested."}, "notes": ["The slab was started in the crystal's magnetic order, and no other was tried at the face.", "The surface stress is rough: in our test on one face of a metal, it went from 0.8 to 1.9 N/m with the mesh and the thickness.", "The moments are sizes, for each element's outermost atoms, however deep those lie. Each is within a sphere whose radius is about 0.4 of its atom's shortest bond, so a change in that bond at the face changes the value by that alone.", "The slab's two sides differ, so its energy and stress are their means, and any pair of numbers is in the order of the terminations.", "The slab is bare and stoichiometric. A learned potential (PET-OMat) chose its cut and starting positions, from which r²SCAN relaxed it, with its middle held. A reconstruction may have been missed, and no other thickness was tried.", "The remaining notes are on the crystal's structure and ground state.", "Er is calculated as trivalent, with its 4f electrons held in the core, so their moment and levels are left out. Its PAW file is pslibrary's, regenerated with an added f projector that was set by agreement with VASP.", "r²SCAN can give a metal moments that are too large, or that the real one lacks, and can choose the wrong order."], "values": {"mean_surface_energy_J_per_m2": 1.86, "work_function_eV": [3.24, 3.6], "mean_tensile_surface_stress_averaged_over_directions_N_per_m": 0.6, "outer_atoms_move_out_from_slab_middle_A": [{"Er": -0.11}, {"Ti": -0.18}], "moment_within_spheres_of_topmost_atoms_μB": [{"Ti": 0.77}, {"Ti": 0.95}], "their_moment_within_spheres_in_the_crystal_μB": [{"Ti": 0.67}, {"Ti": 0.67}]}, "structure": {"origin_choice": 2, "cell": {"a": 3.993, "c": 7.561}, "sites": [["Er", "2c", 0.25, 0.25, 0.3481], ["Ti", "2a", 0.75, 0.25, 0], ["Si", "2c", 0.25, 0.25, 0.7588]], "relaxed_in": "r²SCAN", "starting_structure": "a calculated one from the Materials Project", "slab": {"atoms": 18, "thickness_A": 10.6, "surface_cell": {"a": 3.99, "b": 8.55, "gamma": 90.0}}}, "ground_state": {"method": "r²SCAN", "program": "our DFT code", "energy_above_hull_meV_per_atom": 0, "magnetic_order_without_4f_moments": "ferromagnetic"}, "notes_on_the_results": {"notes": ["The cut breaks 14.6 Er–Si (2.94 to 3.11 Å), 11.7 Er–Ti (3.30 Å), 5.9 Er–Er (3.64 Å), 5.9 Ti–Si (2.70 Å) and 5.9 Ti–Ti (2.82 Å) bonds per nm², for the two new faces together.", "Another cut of this face gives 1.83 J/m²."]}, "run_times": {"this_property": ["The learned potential PET-OMat, first guess at the structure, which DFT may not use (6 atoms): 8 s on 4 vCPUs (AMD EPYC).", "The learned potential PET-OMat, screening and relaxations of candidate slabs, 3 runs (at most 96 atoms): from 27 s (1 face) to 62 s (12 faces) on 16 vCPUs, summing to 2.1 min.", "Our DFT code, r²SCAN relaxation in a fixed cell, 4 runs (spin-polarised, cell with vacuum): from 15 s (12 atoms, 100 k-points, 4 steps) to 2.5 min (18 atoms, 50 k-points, 6 steps) on 16 vCPUs (AMD EPYC), summing to 4.8 min.", "Our DFT code, r²SCAN single point, 7 runs (spin-polarised): from 17 s (6 atoms, 1,764 k-points) to 4.0 min (18 atoms, 98 k-points, cell with vacuum) on 16 vCPUs, summing to 9.4 min.", "Together these used 4.4 vCPU-hours.", "These runs were for 4 cuts of its faces together."]}}